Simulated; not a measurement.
{"formula": "Sr3CaIrO6", "space_group": "R-3c", "property": "refractive index and optical absorption", "method": {"name": "r²SCAN by independent particles, moved to HSE06's gap, without excitons, local fields, phonons or spin–orbit coupling", "program": "dft", "known_error": "We have no test on magnets, and in our tests on 54 other crystals with direct gaps over 1.2 eV, it missed the refractive index measured below the gap by 3% on average."}, "notes": ["Spin–orbit coupling, which is left out, may change the gap and this spectrum.", "The onsets share the error of HSE06's gap. In our one test on a magnet of a 4d or 5d metal HSE06's gap was about 2 eV wider than the measured one, and in 44 magnetic insulators of 3d metals it missed by 0.7 eV on average.", "Coordinates of k are in the reciprocal axes of the conventional cell.", "The remaining notes are on the crystal's structure and ground state.", "The ground state's two gaps alone don't show whether spin–orbit coupling has inverted the bands.", "The magnetic orders were compared without spin–orbit coupling, which is strong on Ir, and can change which is lowest.", "r²SCAN can choose the wrong magnetic order, or give one to a crystal that really has none."], "caution": "Some of these results are doubtful; see the notes after them.", "structure": {"cell": {"a": 9.743, "c": 11.459}, "sites": [["Sr", "18e", 0.3639, 0, 0.25], ["Ca", "6a", 0, 0, 0.25], ["Ir", "6b", 0, 0, 0], ["O", "36f", 0.0239, 0.1798, 0.3946]], "relaxed_in": "r²SCAN", "starting_structure": "a calculated one from the Materials Project"}, "values": {"refractive_index_at_long_wavelengths": 2.33, "electronic_permittivity": 5.44, "refractive_index_at_589_nm": 1.33, "refractive_index_at_589_nm_by_polarisation": {"across c": 1.25, "along c": 1.49}, "birefringence_at_long_wavelengths": 0.28, "birefringence_at_589_nm": 0.667, "abbe_number": null, "onset_of_direct_absorption_at_1_per_μm_eV": 1.42, "onset_above_band_gap_eV": 0.07, "onset_of_direct_absorption_at_10_per_μm_eV": 1.48, "direct_absorption_at_589_nm_per_μm": 1.5, "efficiency_of_an_ideal_solar_cell_0.5_μm_thick_by_direct_absorption_percent": 20.1}, "ground_state": {"method": "r²SCAN", "program": "dft", "energy_above_hull_meV_per_atom": 0, "magnetic_order": "ferromagnetic"}, "notes_on_the_results": {"notes": ["Every transition is moved up by 1.20 eV, which makes the least direct gap 1.41 eV, as in HSE06. The band gap in HSE06 is 1.35 eV, and without phonons nothing is absorbed between the two.", "The transition across r²SCAN's least direct gap, at a point near k = (0.11, 0.11, 0), is forbidden or nearly so: its Kane energy 2|p|²/m is under 0.01 eV. No transition at that point up to 3.0 eV higher has a mean Kane energy of 1 eV. But absorption is strong just above that gap, so the transition across the least direct gap doesn't describe the edge.", "The polarisations' onsets lie close together: their spread, from where one reaches 1 per μm to where all do, is 0.06 eV.", "Up to 8 eV, the mean ε₂, smoothed, has 5 peaks, of which the lowest in energy and the most prominent are 8.5 at 1.6 eV, 1.3 at 3.8 eV, 1.6 at 4.7 eV and 5.0 at 7.0 eV.", "Light of 589 nm lies above the direct gap, so the index there is the real part of a complex one, which we haven't tested and which can change fast with the wavelength. The mean index rises by 1.0914 from 656 to 486 nm, for an Abbe number of 0.3, which doesn't count, since the crystal absorbs at or near those wavelengths.", "Sunlight (AM1.5G) offers 34.6 mA/cm² above the band gap of 1.35 eV, of which a film 500 nm thick on a mirror, with no reflection at its front, absorbs 20.9. With only the radiative loss of a perfect absorber with that gap, a film's efficiency would be 20.1%. That is as uncertain as the absorption near the edge.", "The shift exceeds the gap that it corrects, so the strength of the absorption near the edge is uncertain. Where that absorption is strong, the index is uncertain too, even at long wavelengths. In a magnet one shift for all transitions is crude, and those within an ion's own shell, which colour many such crystals, are missing. Its magnetic order, with its orbitals, has less symmetry than the given structure, and so adds to any difference between polarisations. Domains, or warmth, would average that part out. If p, d or f levels of Ir form a band edge, spin–orbit coupling mixes them, which can brighten a weak or forbidden transition, though not one that parity forbids.", "The order of its spins splits polarisations that the given structure makes alike, so the spread of the onsets is unsure, and the birefringence may owe something to that order.", "HSE06 can hold up moments and open a false gap in a compound of a 4d or 5d metal that is really a metal, as many ruthenates and molybdates are.", "The remaining notes are on the crystal's structure and ground state.", "A distortion to a lower symmetry strains the crystal by up to 0.8% and shifts atoms by up to 0.03 Å, which is averaged out in the structure that is given.", "Without a U, the gap in r²SCAN of a compound with moments on an open d shell can be several times too narrow."]}, "run_times": {"this_property": ["HSE06 single point with band energies (22 atoms, 3×3×3 k-mesh, bands at 6 k-points, spin-polarised): 3.2 min on 16 vCPUs (AMD EPYC).", "r²SCAN single point with independent-particle optics, 2 runs (22 atoms, 128 k-points, spin-polarised): 34 s (1 k-point for the optics, 76 empty bands) and 9.3 min (117 empty bands) on 16 vCPUs (AMD EPYC).", "Together these used 3.5 vCPU-hours."]}}